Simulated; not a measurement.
{"formula": "Cu2V7S12", "space_group": "P-1", "property": "magnetic ground state among collinear orders", "method": {"name": "r²SCAN", "program": "dft", "known_error": "On metals of V to Ni other than oxides and halides in our tests, it told rightly whether a magnet has a net moment or is an antiferromagnet in 82 of 96, made strong magnets' net moments 14% too large on average, and gave moments to 13 of 22 that have no magnetic order. Its competing phases and elements may have used any of our builds. Put on one zero, their energies agreed within 0.13 meV per atom in nine of ten, but about one magnetic run in fifty ended in another state."}, "notes": ["The moments are spins alone, and a site's is that within a sphere whose radius is about 0.4 of its atom's shortest bond.", "A label such as V1 counts that element's sites, in the structure's order.", "The polarisation is averaged over about 0.1 eV.", "Without a U, r²SCAN can turn an insulating sulfide or selenide with moments into a metal, as r²SCAN did GaV₄S₈ in our tests, though most such metals had no gap in HSE06 either.", "r²SCAN can give a metal moments that are too large, or that the real one lacks, and can choose the wrong order.", "r²SCAN's large moments on V made several metals' volumes over 5% too large in our tests."], "caution": "Some of these results are doubtful; see the notes after them.", "structure": {"cell": {"a": 6.838, "b": 6.654, "c": 8.219, "alpha": 105, "beta": 88.14, "gamma": 105.5}, "sites": [["Cu", "2i", 0.3317, 0.3374, 0.3425], ["V", "1a", 0, 0, 0], ["V", "2i", 0.0671, 0.3592, 0.8339], ["V", "2i", 0.2735, 0.9794, 0.4956], ["V", "2i", 0.3982, 0.6886, 0.1775], ["S", "2i", 0.013, 0.0346, 0.3084], ["S", "2i", 0.1509, 0.604, 0.369], ["S", "2i", 0.1855, 0.7321, 0.9715], ["S", "2i", 0.3134, 0.296, 0.0171], ["S", "2i", 0.3474, 0.3684, 0.6451], ["S", "2i", 0.4831, 0.9334, 0.698]], "relaxed_in": "r²SCAN", "starting_structure": "a calculated one from the Alexandria database"}, "values": {"magnetic_order": "ferromagnetic", "kind_of_order_is_decided_in_this_method": true, "net_moment_μB_per_formula_unit": 13.0, "magnetisation_T": 0.44, "site_moments_μB": {"Cu": -0.11, "V1": 1.89, "V2": 1.66, "V3": 1.61, "V4": 1.66, "S1": -0.07, "S2": -0.1, "S3": -0.09, "S4": -0.06, "S5": -0.07, "S6": -0.1}, "spin_polarisation_at_fermi_level_percent": 100, "whole_band_gap_of_the_insulating_spin_eV": 0.56, "list_of_orders": [{"order": "spins opposed in none of the V1–V2 pairs at 2.96 Å, none of the V3–V4 pairs at 3.04 Å, none of the V3–V3 pairs at 3.15 Å, all of the V2–V2 pairs at 3.24 Å, all of the V1–V2 pairs at 4.38 Å, half of the V1–V4 pairs at 4.50 Å and none of the V1–V3 pairs at 4.56 Å", "energy_meV_per_magnetic_atom": -27}, {"order": "spins opposed in none of the V1–V2 pairs at 2.96 Å, none of the V3–V4 pairs at 3.04 Å, all of the V3–V3 pairs at 3.15 Å, all of the V2–V2 pairs at 3.24 Å, all of the V1–V2 pairs at 4.38 Å, all of the V1–V4 pairs at 4.50 Å and none of the V1–V3 pairs at 4.56 Å", "energy_meV_per_magnetic_atom": -18.8}, {"order": "spins opposed in none of the V1–V2 pairs at 2.96 Å, none of the V3–V4 pairs at 3.04 Å, all of the V3–V3 pairs at 3.15 Å, all of the V2–V2 pairs at 3.24 Å, all of the V1–V2 pairs at 4.38 Å, half of the V1–V4 pairs at 4.50 Å and all of the V1–V3 pairs at 4.56 Å", "energy_meV_per_magnetic_atom": -9.4}, {"order": "parallel spins", "energy_meV_per_magnetic_atom": 0}, {"order": "spins opposed in all of the V1–V2 pairs at 2.96 Å, none of the V3–V4 pairs at 3.04 Å, none of the V3–V3 pairs at 3.15 Å, none of the V2–V2 pairs at 3.24 Å, all of the V1–V2 pairs at 4.38 Å, all of the V1–V4 pairs at 4.50 Å and all of the V1–V3 pairs at 4.56 Å", "energy_meV_per_magnetic_atom": 9.3}]}, "ground_state": {"method": "r²SCAN", "program": "dft", "energy_above_hull_meV_per_atom": 45}, "notes_on_the_results": {"notes": ["By their coarse meshes of k-points, the list's energies can be several meV off.", "This is the lowest state found from 67 collinear starts. The list's distances and energies, per V, are from rougher runs with fewer k-points, on one structure from earlier in the search, far from the final one. With the two compared states relaxed and with the full k-points, the best other state lies 9.0 meV per V higher. The list leaves out further states, from −7.6 up.", "It is a half-metal, with its gap in the minority spin."]}}